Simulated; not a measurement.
{"defect": "a vacancy of O", "place": "4.0 Å from the electrode's outer plane at interface 1, in the monoclinic HfO₂", "stack": "monoclinic HfO₂(010) between Mo(110) electrodes", "series": ["A vacancy of O (4-fold in the interior), in a stack of monoclinic HfO₂(010) between Mo(110) electrodes, by its depth"], "model": "The clean cell has 243 atoms and an area of 107 Å², with sides of 10.6 and 10.2 Å. It repeats the electrode and the oxide with no vacuum, so it's a shorted capacitor with two interfaces, whose outer planes of metal are 21.0 Å apart. The electrode is 5 atomic planes of bcc Mo(110). It's strained by +2.5% and −1.0% in the plane, to fit the oxide, which has r²SCAN's lattice. The oxide has its exact formula, with no further oxygen for the electrode. From interface 1 to 2, its planes of 8 cations have 8, 16, 16, 16, 16, 16, 16 and 8 O atoms before, between and after them. The learned potential PET-MAD annealed its faces from 2200 K, with springs that kept the electrode whole and the layers from mixing. r²SCAN took the lowest of 3 such stacks, tried 14 local disturbances on it (none of the last round lowered it by over 0.06 eV), and relaxed its atoms and period. It is one model, and a real interface has many structures.", "method": "Plane-wave PAW DFT, with waves that fade out about a cutoff of 510 eV and end at 561, a shifted 2×2×1 k-mesh and 0.2 eV of Gaussian smearing, extrapolated to none. The meta-GGA r²SCAN and the screened hybrid HSE06 each relaxed all the atoms, and the meta-GGA LAK is a single point on r²SCAN's structures. Each functional's last run had a search for lower electronic states, and a free spin unless a note says otherwise. A hybrid gives the oxide the widest gap of these, and is the least suited to the metal. The learned potential PET-MAD relaxed 13 starts at this site. r²SCAN relaxed 3 of the resulting forms and the unrelaxed site, and then the lowest with its ions moved as for a higher and a lower charge. HSE06 began from r²SCAN's lowest, from any near rival of another charge, from the unrelaxed site, and with those moves if a level lay near the Fermi level. Before r²SCAN's lowest form was chosen, another learned potential relaxed 64 distortions of the best so far, which gave no new form to try. The lattice is the clean stack's. Every formation energy includes r²SCAN's step to a 4×4×1 mesh, which is −0.00 eV. The oxide's band edges are its bulk's in the same functional, lined up by the potential at its inner atoms. The cell is neutral, so any charge on the defect comes from the electrodes, whose Fermi level sets it. Every value is for this cell's 9.4 × 10¹³ defects per cm², with no correction to a lone defect. Inside the oxide that density favours smaller charges, lowers a positive defect's levels and raises a negative one's. No value has vibrations or temperature.", "known_errors": "Against 10 measured barriers for electrons, in stacks with stoichiometric interfaces, HSE06 was 1.34 eV off on average (42% of their size), mostly too low. That failed our check, as it did no better between like cases than predicting no change. Against 8 measured barriers for electrons, in stacks with oxidised interfaces, HSE06 was 0.80 eV off on average (25% of their size), mostly too low. That failed our check, as it did no better between like cases than predicting no change. A defect's shift of the barrier had the measured sign in 9 of 9 cases in HSE06, as a median over sites, though 7 of those medians were under 0.1 eV. No formation energy or size of a shift was checked. Where this model's barriers differ from a real gate's, a defect inside the oxide can take another charge there, and its energy differs by about its charge times that. In r²SCAN, doubling the cell's area (at one k-point) lowered the formation energies of charged defects inside the oxide by 0.07 to 0.21 eV in HfO₂ (four cases, averaging 3.5% of their mean size) and by 0.4 to 0.5 eV in SiO₂ (three, 23%). It moved two in amorphous Al₂O₃ by −0.1 and +0.7 eV, the second of which had rebuilt the small cell's glass, and two at an interface by up to 0.06 eV. A harder search, from other random starts, agreed within 0.02 eV in 22 of 23 sampled cases, and lowered one O vacancy in a glass by 1.4 eV (23%). Both used only PET-MAD. Further starts from another learned potential lowered 5 of 50 cases by over 0.1 eV, by a median of 0.4 eV (19%) and up to 4.8, and the method says whether this case had those. No search annealed, so a lower form can still be missed, above all in a glass.", "conventions": "A formation energy exchanges atoms with O₂ molecules. Edges and peaks count from the Fermi level, and the near atoms' places from the defect, with z rising through the oxide from interface 1 to 2. The barrier runs from the Fermi level to the oxide's conduction edge, and HSE06's is for its own relaxed stack. The bands' shift fades towards a far electrode because the two are shorted. The barrier's shift follows that of the bands back to the nearer interface, and a positive one raises the electrode's effective work function. A peak is one in the density of Kohn–Sham states on the oxide's atoms near the defect, between −5 and +2.8 eV, and isn't a charge transition level. An orbital of both spins that lay wholly on those atoms would count as two states. The energy of moving this site's O atom elsewhere is the vacancy's formation energy plus that of the O in its new place, in a separate cell with r²SCAN's structure, so the two don't interact. A negative scavenging energy means that the electrode's interior would take it. An O that is added at the interface often takes another's site and pushes that one along it or into the oxide, so its energy depends on this model's structure.", "the_site_in_the_clean_stack_in_r²SCAN": [{"atom": "O103", "bonds_angstrom": ["Hf 2.13", "Hf 2.22", "Hf 2.23", "Hf 2.39"], "bader_charge": -1.4}], "formation_energy_eV": {"HSE06": 6.33, "LAK": 6.62, "r²SCAN": 6.63}, "scavenging_energies_eV": {"between the electrode's inner atoms": {"HSE06": 5.85, "LAK": 6.01, "r²SCAN": 5.85}}, "moving_its_O_to_the_nearer_interface_eV": {"HSE06": 1.92, "LAK": 1.99, "r²SCAN": 1.94}, "electron_barrier_of_the_clean_interface_eV": {"HSE06": 1.46, "LAK": 1.26, "r²SCAN": 1.12}, "shift_of_that_barrier_eV": {"HSE06": 0.01, "LAK": 0.0, "r²SCAN": 0.0}, "agreement_of_the_functionals": {"formation_energy": "the same sign in all, with a spread of 0.30 eV, or 5% of its mean size", "shift_of_the_barrier": "within 0.02 eV of zero in all, with a spread of 0.01 eV"}, "relaxed_structure": {"HSE06": {"bonds_angstrom": {"Hf89": {"O105": 2.01, "O93": 2.05, "O81": 2.1, "O99": 2.15}, "Hf115": {"O131": 2.03, "O107": 2.04, "O125": 2.13, "O118": 2.18, "O121": 2.19, "O99": 2.27}, "Hf109": {"O117": 2.06, "O93": 2.07, "O121": 2.13, "O98": 2.14, "O104": 2.15, "O124": 2.26}, "Hf87": {"O95": 1.99, "O82": 2.0, "O98": 2.08, "O76": 2.16, "Mo74": 3.25}}, "distances_across_the_vacancy_angstrom": {"Hf89–Hf109": {"now": 3.29, "clean": 3.33}, "Hf89–Hf115": {"now": 3.42, "clean": 3.42}, "Hf109–Hf87": {"now": 3.62, "clean": 3.52}, "Hf115–Hf109": {"now": 3.55, "clean": 3.57}, "Hf89–Hf87": {"now": 3.97, "clean": 3.83}, "Hf115–Hf87": {"now": 4.37, "clean": 4.21}}, "largest_move_of_a_host_atom_angstrom": {"within 5 Å": 0.13, "beyond": 0.08}, "near_atoms_angstrom": {"Hf89": [-1.27, 1.45, -1.0], "Hf109": [1.29, 1.4, 1.07], "Hf115": [-1.43, -0.83, 1.54], "Hf87": [1.71, -1.12, -1.49], "O98": [2.54, 0.01, 0.04], "O93": [0.46, 2.45, -0.51], "O121": [0.0, 0.51, 2.52], "O99": [-2.66, 0.06, -0.14], "O95": [0.97, -2.59, -0.37], "O107": [-1.55, -2.56, 0.46], "O105": [-2.27, 2.48, 0.41], "O76": [2.41, 0.69, -2.46], "O119": [2.05, -1.88, 2.18], "O131": [-0.58, -1.88, 3.06], "O83": [-1.9, -2.25, -2.19], "O125": [-2.64, 0.55, 2.62], "O124": [2.63, 0.54, 2.68], "O104": [3.08, 2.42, 0.47], "O117": [1.21, 3.18, 2.1], "O81": [-1.24, 3.07, -2.34], "O118": [-3.27, -1.82, 2.13], "O82": [3.47, -2.01, -1.88], "Mo74": [0.88, -2.91, -4.08]}}, "r²SCAN": {"bonds_angstrom": {"Hf89": {"O105": 2.03, "O93": 2.06, "O81": 2.1, "O99": 2.14, "Hf87": 3.91}, "Hf115": {"O131": 2.03, "O107": 2.03, "O125": 2.14, "O118": 2.19, "O121": 2.19, "O99": 2.25}, "Hf109": {"O117": 2.05, "O93": 2.07, "O121": 2.13, "O98": 2.14, "O104": 2.15, "O124": 2.25}, "Hf87": {"O95": 1.99, "O82": 2.02, "O98": 2.08, "O76": 2.17, "Mo75": 2.79, "Mo74": 3.24}}, "distances_across_the_vacancy_angstrom": {"Hf89–Hf109": {"now": 3.29, "clean": 3.32}, "Hf89–Hf115": {"now": 3.42, "clean": 3.42}, "Hf109–Hf87": {"now": 3.59, "clean": 3.49}, "Hf115–Hf109": {"now": 3.56, "clean": 3.57}, "Hf89–Hf87": {"now": 3.91, "clean": 3.79}, "Hf115–Hf87": {"now": 4.34, "clean": 4.18}}, "largest_move_of_a_host_atom_angstrom": {"within 5 Å": 0.12, "beyond": 0.05}}}, "electrons": {"HSE06": {"oxide_edges_nearest_the_defect_in_the_clean_stack_eV": {"valence": -4.21, "conduction": 1.47}, "those_edges_as_the_layer_of_defects_shifts_them_eV": {"valence": -4.22, "conduction": 1.47}, "peaks_that_it_adds_in_that_gap": [{"eV": -1.01, "state": "filled", "states_on_the_near_atoms": 1.4, "mostly_on": ["Hf89", "Hf115", "Hf109"]}], "bader_electrons_gained_by_the_electrode": -0.02, "bader_charges": {"Hf89": 1.78, "Hf115": 2.52, "Hf109": 2.5, "Hf87": 2.27}, "their_changes_from_the_clean_stack": {"Hf89": -0.67, "Hf115": -0.24, "Hf109": -0.28, "Hf87": -0.12}, "spin_on_the_near_atoms_muB": 0.0, "shift_of_the_oxide's_bands_eV_by_distance_from_that_interface": {"5 Å": 0.0, "8 Å": 0.01, "11 Å": 0.01, "14 Å": 0.01, "17 Å": 0.0}}, "LAK": {"oxide_edges_nearest_the_defect_in_the_clean_stack_eV": {"valence": -3.54, "conduction": 1.27}, "those_edges_as_the_layer_of_defects_shifts_them_eV": {"valence": -3.54, "conduction": 1.26}, "peaks_that_it_adds_in_that_gap": [{"eV": -0.82, "state": "filled", "states_on_the_near_atoms": 1.3, "mostly_on": ["Hf89", "Hf115", "Hf109"]}], "bader_electrons_gained_by_the_electrode": 0.0, "bader_charges": {"Hf89": 1.74, "Hf115": 2.54, "Hf109": 2.51, "Hf87": 2.27}, "their_changes_from_the_clean_stack": {"Hf89": -0.7, "Hf115": -0.23, "Hf109": -0.27, "Hf87": -0.13}, "spin_on_the_near_atoms_muB": 0.0, "shift_of_the_oxide's_bands_eV_by_distance_from_that_interface": {"5 Å": 0.0, "8 Å": 0.0, "11 Å": 0.0, "14 Å": 0.0, "17 Å": 0.0}}, "r²SCAN": {"oxide_edges_nearest_the_defect_in_the_clean_stack_eV": {"valence": -3.46, "conduction": 1.12}, "those_edges_as_the_layer_of_defects_shifts_them_eV": {"valence": -3.47, "conduction": 1.12}, "peaks_that_it_adds_in_that_gap": [{"eV": -0.73, "state": "filled", "states_on_the_near_atoms": 1.4, "mostly_on": ["Hf89", "Hf115", "Hf109"]}], "bader_electrons_gained_by_the_electrode": -0.01, "bader_charges": {"Hf89": 1.76, "Hf115": 2.47, "Hf109": 2.44, "Hf87": 2.2}, "their_changes_from_the_clean_stack": {"Hf89": -0.64, "Hf115": -0.24, "Hf109": -0.29, "Hf87": -0.14}, "spin_on_the_near_atoms_muB": 0.0, "shift_of_the_oxide's_bands_eV_by_distance_from_that_interface": {"5 Å": 0.0, "8 Å": 0.0, "11 Å": 0.0, "14 Å": 0.0, "17 Å": 0.0}}}, "run_times": ["search of the defect's forms with the learned potential PET-MAD, 3 runs (242 to 244 atoms): 170 to 346 s each on 16 vCPUs (AMD EPYC, Intel Xeon).", "relaxation with r²SCAN, 16 runs (243 to 244 atoms): 127 to 1,150 s each on 16 vCPUs (AMD EPYC, Intel Xeon).", "single point with r²SCAN, 8 runs (242 to 244 atoms): 264 to 1,531 s each on 32 vCPUs (AMD EPYC, AMD EPYC 9755, Intel Xeon).", "relaxation with r²SCAN, 6 runs (242 atoms): 377 to 2,332 s each on 32 vCPUs (AMD EPYC, AMD EPYC 9755).", "relaxations with a learned potential, and not DFT, 3 runs (242 to 244 atoms): 8 to 18 s each on one shared H100.", "single point with HSE06, 3 runs (243 to 244 atoms): 216 to 272 s each on one H200.", "relaxation with HSE06 (243 atoms): 44 s on one H100.", "relaxation with HSE06, 3 runs (242 atoms): 1,662 to 5,220 s each on 60 vCPUs (Intel Xeon).", "single point with HSE06, 2 runs (242 to 244 atoms): 214 to 267 s each on one H100.", "single point with LAK, 4 runs (242 to 244 atoms): 887 to 2,186 s each on 32 vCPUs (AMD EPYC).", "survey of an interstitial's places with the learned potential PET-MAD, 2 runs (244 atoms): 65 to 166 s each on 16 vCPUs (AMD EPYC, Intel Xeon).", "single point with PBEsol, 3 runs (243 to 244 atoms): 430 to 712 s each on 32 vCPUs (AMD EPYC)."]}